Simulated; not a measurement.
{"formula": "YZr2Rh3", "space_group": "P4/mmm", "property": "plasma frequency and Fermi velocity", "method": {"name": "r²SCAN", "program": "The DFT code and BoltzTraP2 26.3.1", "known_error": "In our tests on 28 metals, its plasma frequencies missed the measured ones by 13% in the median and were mostly too high, most of all in the magnets Fe and FeSn, at 1.7 and 2.6 times the measured."}, "notes": ["BoltzTraP2 interpolated the bands from 429 irreducible k-points. The sums over the Fermi surface are at 300 K, without spin–orbit coupling. The plasma frequency is Drude's, unscreened. All electrons are taken to have one mean free path λ, which isn't calculated. Correlations that make electrons heavier are left out."], "values": {"plasma_frequency_eV": 5.27, "rms_fermi_velocity_1e5_m_per_s": 5.12, "resistivity_times_mean_free_path_1e-16_ohm_m2": 9.41, "lowest_plasma_frequency_eV": 5.08, "highest_plasma_frequency_eV": 5.36, "resistivity_times_mean_free_path_along_best_axis_1e-16_ohm_m2": 9.1, "resistivity_times_mean_free_path_along_worst_axis_1e-16_ohm_m2": 10.1}, "structure": {"cell": {"a": 3.284, "c": 10.339}, "sites": [["Y", "1a", 0, 0, 0], ["Zr", "2g", 0, 0, 0.3377], ["Rh", "1d", 0.5, 0.5, 0.5], ["Rh", "2h", 0.5, 0.5, 0.1947]], "relaxed_in": "r²SCAN", "starting_structure": "a calculated one from the Alexandria database"}, "ground_state": {"method": "r²SCAN", "program": "dft", "energy_above_hull_meV_per_atom": 29, "magnetic_order": "none"}, "notes_on_the_results": {"notes": ["The plasma frequency is 5.36 eV in the ab plane and 5.08 along c, with a root mean square of 5.27. On their own k-mesh, these sums have 0.75 states per eV and atom at the Fermi level.", "The resistivity times λ is 9.10 × 10⁻¹⁶ Ω m² in the ab plane and 10.1 along c, with a harmonic mean of 9.41."]}, "run_times": {"this_property": ["r²SCAN single point with band energies, 2 runs (6 atoms, 392 k-points): 12 s (bands at 72 k-points) and 17 s (bands at 180 k-points) on 4 vCPUs (AMD EPYC).", "r²SCAN single point with band energies, 3 runs (6 atoms, 392 k-points): from 7 s to 10 s (both of those: bands at 320 k-points) on 16 vCPUs (AMD EPYC), summing to 26 s.", "BoltzTraP2, band interpolation and Boltzmann transport, 3 runs (6 atoms): from 9 s (6 bands, 72 irreducible k-points) to 11 s (7 bands, 429 irreducible k-points) on 4 vCPUs (AMD EPYC), summing to 29 s.", "Together these used 11 vCPU-minutes."]}}